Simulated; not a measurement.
{"formula": "AgBi2Se3F", "space_group": "P2_1/m", "property": "refractive index and optical absorption", "method": {"name": "r²SCAN by independent particles, moved to HSE06's gap, without excitons, local fields, phonons or spin–orbit coupling", "program": "dft", "known_error": "In our test on PbTe, whose gap spin–orbit coupling nearly closes, this method falsely made it a solar cell of 28% efficiency."}, "notes": ["If p, d or f levels of Bi form a band edge, spin–orbit coupling mixes them, which can brighten a weak or forbidden transition, though not one that parity forbids, and can shrink the spread between polarisations.", "The onsets share the error of HSE06's gap. In our tests on 56 compounds of Tl, Pb or Bi, HSE06 without spin–orbit coupling missed the measured gap by 0.5 eV on average, and was usually too wide.", "Coordinates of k are in the reciprocal axes of the conventional cell.", "The remaining notes are on the crystal's structure and ground state.", "The ground state's two gaps alone don't show whether spin–orbit coupling has inverted the bands.", "r²SCAN puts Cu's and Ag's filled d levels too high, so such a compound's gap is typically 0.6 to 1.1 eV too narrow, and can close.", "With spin–orbit coupling a gap in r²SCAN is usually too narrow, unless the bands are inverted, so it needn't be nearer the real one than the gap without."], "caution": "Some of these results are doubtful; see the notes after them.", "values": {"refractive_index_at_long_wavelengths": 3.65, "electronic_permittivity": 13.3, "refractive_index_at_589_nm": 4.77, "refractive_index_at_589_nm_by_polarisation": {"along b": 4.3, "at 47° from a": 4.32, "at 32° from c": 5.65}, "birefringence_at_long_wavelengths": 0.64, "birefringence_at_589_nm": 1.356, "abbe_number": null, "onset_of_direct_absorption_at_1_per_μm_eV": 1.63, "onset_above_band_gap_eV": 0.45, "onset_of_direct_absorption_at_10_per_μm_eV": 1.81, "direct_absorption_at_589_nm_per_μm": 31, "efficiency_of_an_ideal_solar_cell_0.5_μm_thick_by_direct_absorption_percent": 21.2}, "structure": {"cell": {"a": 6.891, "b": 4.184, "c": 12.413, "beta": 104.92}, "sites": [["Ag", "2e", -0.0389, 0.25, 0.3668], ["Bi", "2e", 0.2254, 0.25, 0.9384], ["Bi", "2e", 0.4481, 0.25, 0.3461], ["Se", "2e", 0.0752, 0.25, 0.1481], ["Se", "2e", 0.3115, 0.25, 0.7233], ["Se", "2e", 0.7596, 0.25, 0.5522], ["F", "2e", 0.609, 0.25, 1.0165]], "relaxed_in": "r²SCAN", "starting_structure": "a calculated one from the Open Quantum Materials Database"}, "ground_state": {"method": "r²SCAN", "program": "dft", "energy_above_hull_meV_per_atom": 56, "magnetic_order": "none"}, "notes_on_the_results": {"notes": ["Spin–orbit coupling takes much of HSE06's least direct gap, so this spectrum, which lacks it, may be far from the real one.", "Every transition is moved up by 0.28 eV, which makes the least direct gap 1.46 eV, as in HSE06. The band gap in HSE06 is 1.19 eV, and without phonons nothing is absorbed between the two.", "The transition across r²SCAN's least direct gap, at a point near k = (0.22, 0, 0.35), is weak: its Kane energy 2|p|²/m is 0.24 eV, as a mean over polarisations. The first transition at that point whose mean Kane energy is 1 eV or more lies 0.30 eV higher.", "Some polarisation reaches 1 per μm at 1.55 eV, and at 1.79 eV all of them do, a spread of 0.24 eV. The first polarisation lies at 9° from c and the last at 40° from a, 74° apart.", "Up to 8 eV, the mean ε₂, smoothed by 0.1 eV, has a peak of 22 at 3.0 eV.", "Light of 589 nm lies above the direct gap, so the index there is the real part of a complex one, which we haven't tested and which can change fast with the wavelength. The mean index doesn't rise from 656 nm to 486, where it is 5.02 and 4.42, so it has no Abbe number.", "Sunlight (AM1.5G) offers 40.7 mA/cm² above the band gap of 1.19 eV, of which a film 500 nm thick on a mirror, with no reflection at its front, absorbs 26.2 by direct transitions. With only the radiative loss of a perfect absorber with that gap, a film's efficiency would be 21.2%.", "Spin–orbit coupling, which is left out, narrows the least direct gap by 0.62 eV, and may move the onsets by as much. A solar cell's efficiency could be far from this one.", "The remaining notes are on the crystal's structure and ground state.", "The crystal's relaxation moved far from the starting structure."]}, "run_times": {"this_property": ["HSE06 single point with band energies (14 atoms, 50 k-points, bands at 12 k-points): 55 s on 16 vCPUs (AMD EPYC).", "HSE06 single point (14 atoms, 50 k-points): 40 s on 16 vCPUs (AMD EPYC).", "r²SCAN single point with independent-particle optics (14 atoms, 100 k-points, 50-point k-mesh for the optics, 168 bands, k·p interpolation between the k-points): 2.1 min on 4 vCPUs (AMD EPYC).", "r²SCAN single point with independent-particle optics (14 atoms, 100 k-points, 1 k-point for the optics, 22 empty bands): 57 s on 4 vCPUs (AMD EPYC).", "Together these used 37 vCPU-minutes."]}}